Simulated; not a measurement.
{"formula": "TmNi4In", "space_group": "F-43m", "property": "phonon-limited electrical resistivity", "method": {"name": "Harmonic phonons and their coupling to the electrons by linear response in r²SCAN, without spin–orbit coupling, and then the Boltzmann equation, whose result our own script scales to the converged plasma energy", "program": "our DFT code", "known_error": "In our tests it gave 0.35 to 1.6 times the measured resistivities of 37 compounds, and typically 0.85 times, but no crystal in those tests has 4f moments."}, "notes": ["The mesh of phonons stands for a supercell 12 Å wide. The electrons' smearing of 0.4 eV, with which the phonons were calculated, can hide a weak charge-density wave. For the sums over the Fermi surface, the phonons and their coupling were interpolated onto a much denser mesh.", "The wire is a square one along an edge of the cubic cell, whose walls scatter every electron diffusely. Wires in other directions may differ: in our two tests on cubic metals, they gave up to 7% more in NiAl, and about twice as much in ReO₃.", "Spin fluctuations are left out, and if they are strong here they would add to the resistivity. The 4f moments of Tm, which would scatter the carriers too, are left out.", "In our tests on 20 superconductors, λ in r²SCAN was typically 1.5 times the value inferred from experiment.", "The remaining notes are on the crystal's structure and ground state.", "Tm is calculated as trivalent, with its 4f electrons held in the core, so their moment and levels are left out. Its PAW file is pslibrary's, regenerated with an added f projector that was set by agreement with VASP."], "caution": "Some of these results are doubtful; see the notes after them.", "structure": {"cell": {"a": 6.934}, "sites": [["Tm", "4a", 0, 0, 0], ["Ni", "16e", 0.6241, 0.6241, 0.6241], ["In", "4c", 0.25, 0.25, 0.25]], "relaxed_in": "r²SCAN", "starting_structure": "a measured one from the Crystallography Open Database"}, "values": {"resistivity_300K_microohm_cm": 23, "resistivity_rise_300K_percent_per_K": 0.36, "resistivity_77K_microohm_cm": 3.6, "resistivity_of_8nm_wire_along_best_of_three_axes_300K_microohm_cm": 36, "current_weighted_mean_free_path_300K_nm": 5.5, "drude_lifetime_300K_fs": 17, "electronic_thermal_conductivity_by_wiedemann_franz_300K_W_per_m_K": 31, "plasma_energy_eV": 3.5, "root_mean_square_fermi_speed_1e6_m_per_s": 0.3, "states_of_both_spins_at_fermi_level_per_eV_per_atom": 0.75, "electron_phonon_coupling_lambda": 0.24, "transport_electron_phonon_coupling": 0.26, "phonon_energy_below_which_half_of_the_transport_coupling_lies_meV": 16, "phonon_energy_below_which_half_of_the_resistivity_at_77K_lies_meV": 15}, "ground_state": {"method": "r²SCAN", "program": "our DFT code", "energy_above_hull_meV_per_atom": 0, "magnetic_order_without_4f_moments": "none"}, "notes_on_the_results": {"notes": ["In μΩ cm, the resistivity is 1207 times the transport coupling, λ_tr, over the square of the plasma energy in eV, times 0.95 for how fully 300 K excites the phonons, and times 0.96 for the rest: the current favours the states that scatter least, and the bands change within kT of the Fermi level. The rise with temperature and the value at 77 K are by Ziman's formula, which at 77 K lay 10 to 80% above the full Boltzmann equation in our tests.", "The mean free path isn't scaled to the converged plasma energy, and its convergence with the mesh for the Fermi surface wasn't checked. With an eighth of the points on the mesh for the Fermi surface, the resistivity comes out 4% lower, and the wire's differs by 2%. The full mesh's density of states is within 3% of the converged one. The phonons' own mesh wasn't refined. At q = (0.5, 0.5, 0.5) in the reciprocal axes of the cell that is given, where a distortion would double the primitive cell, the phonons are merely interpolated, so an instability there could be missed."]}, "run_times": {"this_property": ["Our DFT code, r²SCAN single point, 2 runs (6 atoms): 4 s (5×5×5 k-mesh) and 9 s (1,024 k-points) on 4 vCPUs (AMD EPYC).", "Our DFT code, r²SCAN relaxation (6 atoms, 432 k-points, 2 steps): 7 s on 4 vCPUs (AMD EPYC).", "Our DFT code, r²SCAN DFPT electron–phonon coupling with its ground state, Boltzmann resistivity and Eliashberg equations (6 atoms, 432 k-points, 16-point q-mesh, 8,192-point fine k- and q-mesh): 14 min on 16 vCPUs (AMD EPYC).", "Together these used 3.6 vCPU-hours."]}}